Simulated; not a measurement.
{"formula": "Rb2PuO2Cl4", "space_group": "C2/m", "property": "relaxed structure and formation energy", "method": {"name": "r²SCAN+U (U = 1 eV on Pu)", "program": "dft", "known_error": "On 18 oxides and halides of Np and Pu in our tests, each left out of the fit of its elements' energies, it missed measured formation enthalpies by 0.04 eV per atom on average, but, partly against estimated enthalpies, it put some halides 0.05 to 0.27 too low."}, "notes": ["A learned potential took the relaxation's first steps, and DFT finished it. No distortion of lower symmetry was looked for, except any that an order of spins or orbitals brings, so the crystal may be unstable against one.", "The values with spin–orbit coupling rest on a further run, with no atom moved and the spins started along c. All the others leave it out.", "The hull is built from a list of measured and predicted phases of these elements, in the same method. Most of those were relaxed by a learned potential and then loosely by DFT, which in a few left the potential's cell as it was.", "The energies of the metals with a U, and of O₂, F₂ and Cl₂, each have a shift that is fitted to measured formation enthalpies.", "The density takes Pu's mass number as 244.", "The formation energy is relative to bcc Rb, Pu's fitted energy, O₂'s fitted energy and Cl₂'s fitted energy.", "Our list of phases has no other structure of this formula, so none was compared.", "The moments on plutonium are the spins alone, without the orbital moment, which opposes the spin and is usually as large or larger. The real moments on plutonium, and their order, may be quite different, or they may vanish.", "Plutonium has no stable isotope, so this crystal is radioactive.", "The formation energy isn't corrected for spin–orbit coupling.", "In our tests on NpO₂ and PuO₂, the gap in r²SCAN+U was 0.9 to 1.4 eV too narrow (against the measured gaps in McCleskey et al., J. Appl. Phys. 113, 013515, 2013).", "r²SCAN+U can choose the wrong magnetic order, or give one to a crystal that really has none."], "caution": "Some of these results are doubtful; see the notes after them.", "structure": {"cell": {"a": 11.521, "b": 7.61, "c": 5.606, "beta": 94.4}, "sites": [["Rb", "4i", 0.3457, 0, 0.711], ["Pu", "2a", 0, 0, 0], ["O", "4i", 0.1102, 0, 0.2288], ["Cl", "8j", 0.1095, 0.2564, 0.7769]], "relaxed_in": "r²SCAN+U (U = 1 eV on Pu)", "before_relaxation": {"source": "a measured one from the Crystallography Open Database", "space_group": "C2/m", "cell": {"a": 11.383, "b": 7.534, "c": 5.503, "beta": 94.96}, "sites": [["Rb", "4i", 0.3453, 0, 0.7092], ["Pu", "2a", 0, 0, 0], ["O", "4i", 0.1156, 0, 0.2323], ["Cl", "8j", 0.1106, 0.2559, 0.7758]]}}, "values": {"formation_energy_eV_per_atom": -2.253, "energy_above_hull_meV_per_atom": 0, "band_gap_eV": 1.75, "gap_is_direct": false, "least_direct_gap_eV": 1.84, "density_g_per_cm3": 3.99, "volume_Å3_per_atom": 27.22, "magnetic_order": "ferromagnetic", "kind_of_order_is_decided_in_this_method": false, "net_moment_μB_per_formula_unit": 2.0, "band_gap_with_spin_orbit_eV": 1.71, "dimensions_of_bonding": 3, "is_polar": false, "nearest_neighbours_Å": {"Pu–O": 1.73, "Pu–Cl": 2.68, "Rb–Cl": 3.38}, "neighbours": {"Rb": "8 Cl at 3.38 to 3.55 Å and 1 O at 3.68 Å [2 more O at 3.85 Å]", "Pu": "2 O at 1.73 Å (180° apart) and 4 Cl at 2.68 Å [PuO₂Cl₄ octahedron, uneven bonds, angles 87 to 93°]", "O": "1 Pu at 1.73 Å and 1 Rb at 3.68 Å", "Cl": "1 Pu at 2.68 Å and 4 Rb at 3.38 to 3.55 Å"}, "lowest_mixture_of_other_formulas": [{"formula": "RbCl3", "space_group": "Pnma", "share_of_atoms": 0.444, "formation_energy_eV_per_atom": -1.202, "structure_is_by_analogy": true}, {"formula": "PuO2", "space_group": "Fm-3m", "share_of_atoms": 0.333, "formation_energy_eV_per_atom": -3.613, "structure_is_from": "the Materials Project"}, {"formula": "RbCl", "space_group": "Fm-3m", "share_of_atoms": 0.222, "formation_energy_eV_per_atom": -2.213, "structure_is_from": "the Materials Project"}], "energy_above_that_mixture_meV_per_atom": -23}, "measured": ["Measured at 100 K: a = 11.383 Å, b = 7.534 Å, c = 5.503 Å and β = 94.96° (Schnaars and Wilson, Inorganic Chemistry, 2013; COD 4337000). The relaxed volume is 4.2% larger. In the measured cell, the relaxed fractional coordinates put every atom within 0.07 Å of its measured place.", "Measured: volume 26.12 Å³/atom (100 K, diffraction)."], "notes_on_the_results": {"notes": ["Another state ties with parallel spins, which are shown by convention.", "The lowest orders that were compared lie within 1 meV per magnetic atom of each other, so in this method the crystal would order only below about 10 K, if at all, unless other pairs of spins couple more strongly.", "The relaxed crystal is itself among the listed phases, one from the Materials Project, and the Materials Project or the COD lists a sample in its space group.", "The magnetic order is undecided, since the lowest states are too close to rank with confidence.", "The gap depends on the order: in r²SCAN+U and on the same k-points, another state, with opposed spins and no net moment, has a gap that is 0.08 eV wider.", "Occupations of the f shells' natural orbitals, out of 1 for each spin, with U = 1 eV on Pu: Pu, majority 0.99 × 2, 0.69, 0.38 × 2, 0.10, 0.08 and minority 0.63, 0.27 × 2, 0.09, 0.08, 0.04, 0.00. These 5f orbitals are found without spin–orbit coupling, which would mix them, so the real states are combinations of them.", "The electrons with a U may settle in several states, and this is the lowest that a search found in this cell.", "The band gap is indirect, from the zone-boundary point k = (0, 0, 0.5) to the zone-boundary point k = (0.5, 0.5, 0). Both edges of the gap belong to the majority spin. The least direct gap within one spin lies at the zone-boundary point k = (0, 0, 0.5). Here k is in the reciprocal axes of the conventional cell."]}, "run_times": {"relaxation_and_ground_state": ["r²SCAN+U single point, 12 runs: from 6 s (9 atoms, 36 k-points, light settings) to 34 s (9 atoms, 36 k-points, spin-polarised) on 4 vCPUs (AMD EPYC), summing to 3.1 min.", "r²SCAN+U single point, 6 runs (spin-polarised): from 11 s (18 atoms, 24 k-points, light settings) to 33 s (18 atoms, 96 k-points) on 16 vCPUs (AMD EPYC), summing to 2.4 min.", "r²SCAN+U search for the lowest filling of the orbitals, 2 runs (9 atoms, 12 k-points, spin-polarised, light settings): 10 to 13 s each on 4 vCPUs (AMD EPYC).", "r²SCAN+U relaxation (9 atoms, 36 k-points, spin-polarised, 10 steps): 60 s on 16 vCPUs (AMD EPYC).", "r²SCAN+U single point with band energies, 2 runs (9 atoms, 192 k-points, spin-polarised): 27 s (bands at 27 k-points) and 33 s (bands at 85 k-points) on 16 vCPUs (AMD EPYC).", "r²SCAN+U single point with band energies (9 atoms, 24 k-points, bands at 15 k-points, spin-polarised): 16 s on 4 vCPUs (AMD EPYC).", "r²SCAN+U+SOC single point with band energies (9 atoms, 24 k-points, bands at 15 k-points): 28 s on 16 vCPUs (AMD EPYC).", "Together these used 92 vCPU-minutes."]}}